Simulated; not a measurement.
{"material": "amorphous Zr₇₉Hf₂₁ oxide", "family": "amorphous high-κ oxides", "design": {"base": "Zr", "second": "Hf", "second_percent": 21, "third": null, "third_percent": 0, "fourth": null, "fourth_percent": 0, "nitrogen": 0}, "nominal_atomic_percent": {"Hf": 7.0, "O": 66.67, "Zr": 26.33}, "method": "One cell of this glass, which learned potentials quenched from the melt and DFT then relaxed. One cell's values scatter about the glass's. Springs kept the hot anions from pairing. So fast a quench leaves more disorder than a real glass has, and the composition may really crystallise or unmix. VASP then calculated the cells in r²SCAN+rVV10 at one k-point, without spin. A cell counts as relaxed if no force is over 0.15 eV/Å. A learned potential proposes how the ions follow a strain or a field, and directions in which it slides are pinned. That can leave one cell's modulus a fifth too high. The moduli are Voigt's averages, an upper bound. Neighbours are counted within 1.32 times the cation's usual distance to its three nearest anions, and their means are over the cations. The mean bond length averages each kind of bond's median. The formation energy is from the elements' crystals and molecules, whose runs had their own cutoff and k-meshes, with no correction. The electrons' responses are plain r²SCAN's. The spectrum is of independent electrons on a finer mesh, with the empty bands raised by HSE06's shift. Tauc's line is fitted where α is 30,000 to 200,000 per cm, and no gap is given where it ends well below the cells' lowest transitions. The index is at 633 nm, from ε∞ in a finite field, with that spectrum's dispersion.", "check_against_measurements": {"summary": "Against measurements on dense films and bulk glasses of oxides and oxynitrides, this method's mean error, and its root-mean-square error in a change, were: density 1% low and 5% (45 cases); Young's modulus 18% low and 21% (29 cases); index 1% high and 3% (34 cases); dielectric constant κ 3% low and 37% (76 cases); Tauc gap 13% low and 23% (31 cases, and 1 with no value). Over amorphous materials of all sorts, they were 1% high and 2% for 50 bond lengths, and 1% high and 13% for 53 coordination numbers. No formation energy or thermal conductivity was compared.", "properties": {"density": {"bar": "met", "least_change_taken_as_resolved": "12%"}, "Young's modulus": {"bar": "missed, with an error in a change of 21% (23% among films), against a bar of 11% and 64% for predicting no change", "least_change_taken_as_resolved": "26%"}, "refractive index": {"bar": "missed, with an error in a change of 4.1% among films, against a bar of 3.5% and 19% for predicting no change", "least_change_taken_as_resolved": "7%"}, "dielectric constant κ": {"bar": "missed, with an error in a change of 37% (45% among films), against a bar of 15% and 90% for predicting no change", "least_change_taken_as_resolved": "57%"}, "Tauc gap": {"bar": "missed, with an error in a change of 23%, against a bar of 9% and 39% for predicting no change", "least_change_taken_as_resolved": "26%"}, "mean bond length": {"bar": "missed, with an error in a change of 2.7% among films, against a bar of 2% and 22% for predicting no change", "least_change_taken_as_resolved": "4%"}, "mean coordination number": {"bar": "missed, with an error in a change of 13% (15% among films), against a bar of 10% and 69% for predicting no change", "least_change_taken_as_resolved": "17%"}}}, "known_limit": "In the comparison with measurements, five of nine films with much La or Zr had a calculated κ of 1.6 to 1.8 times the measured one, though two of LaLuO₃ had a third too little. So a rise in κ that comes from adding either may not be real.", "atoms_in_the_cell": {"Hf": 7, "O": 66, "Zr": 26}, "density_g_per_cm3": 6.573, "youngs_modulus_gpa": 162.347, "mean_coordination": 6.636, "mean_bond_length_angstrom": 2.125, "formation_energy_ev_per_atom": -3.691, "static_dielectric_constant": 25.474, "refractive_index": 2.216, "tauc_gap_ev": 5.101, "bulk_modulus_gpa": 156.472, "shear_modulus_gpa": 61.167, "electronic_dielectric_constant": 4.741, "hse06_gap_between_levels_at_gamma_ev": 5.023, "failures": [], "structure_from_the_learned_potential": {"cubic_cell_side_angstrom": 10.592, "positions_angstrom": {"Hf": [[4.99, 10.584, 9.149], [7.525, 5.668, 8.508], [3.948, 10.137, 5.734], [7.524, 7.546, 3.173], [5.524, 4.422, 1.762], [9.467, 6.33, 5.997], [10.355, 2.342, 1.013]], "O": [[4.84, 9.422, 7.448], [3.625, 2.355, 6.848], [0.724, 0.445, 0.521], [4.409, 9.517, 3.907], [3.092, 8.131, 5.786], [3.697, 3.403, 1.702], [2.984, 1.081, 4.762], [8.494, 2.301, 8.175], [0.737, 10.009, 4.454], [9.595, 9.272, 9.828], [10.493, 9.031, 1.978], [9.376, 6.711, 2.857], [8.847, 1.307, 0.169], [2.0, 3.612, 4.484], [5.299, 7.162, 5.128], [9.163, 4.836, 7.594], [3.679, 3.77, 9.503], [1.243, 2.906, 10.334], [0.845, 6.755, 6.787], [7.119, 10.495, 9.238], [8.044, 1.662, 4.71], [3.348, 5.695, 7.6], [9.021, 3.335, 2.515], [7.001, 0.251, 1.618], [5.107, 1.492, 10.591], [7.824, 9.396, 3.758], [10.472, 4.899, 5.089], [1.662, 8.349, 9.478], [7.747, 6.228, 4.974], [6.245, 3.343, 6.127], [2.985, 0.498, 9.376], [6.901, 3.133, 1.091], [10.245, 6.695, 0.436], [2.346, 6.121, 1.178], [5.79, 1.736, 8.181], [1.253, 3.721, 7.093], [8.224, 10.34, 6.538], [10.526, 9.276, 7.646], [2.15, 10.345, 6.901], [6.079, 3.604, 3.65], [1.094, 2.135, 2.573], [5.53, 0.811, 5.718], [2.304, 8.562, 2.601], [9.42, 3.869, 10.422], [4.392, 5.522, 3.204], [4.101, 4.472, 5.6], [5.46, 7.962, 2.297], [10.547, 1.735, 5.341], [4.223, 7.305, 9.306], [5.085, 9.352, 0.135], [3.187, 0.467, 1.671], [0.538, 1.499, 8.176], [2.009, 6.316, 3.976], [6.649, 7.741, 8.639], [6.499, 3.992, 9.036], [7.652, 6.042, 10.42], [5.947, 5.666, 7.17], [9.77, 8.219, 5.302], [7.71, 8.265, 1.193], [7.053, 5.691, 2.317], [8.949, 7.228, 7.891], [1.064, 5.41, 9.175], [0.428, 4.736, 2.252], [5.38, 1.361, 3.142], [9.453, 0.724, 2.689], [4.934, 5.738, 0.408]], "Zr": [[0.721, 7.17, 2.145], [1.047, 10.303, 9.149], [2.388, 4.604, 2.674], [5.057, 10.235, 2.062], [1.052, 8.716, 6.061], [3.096, 2.015, 0.214], [9.25, 10.404, 4.664], [7.159, 2.15, 9.832], [10.489, 3.202, 4.004], [10.476, 3.472, 8.629], [5.94, 5.212, 4.971], [4.711, 7.339, 7.358], [2.047, 5.183, 5.945], [3.037, 5.711, 9.83], [4.611, 2.382, 4.819], [3.828, 7.516, 3.672], [0.148, 7.193, 9.1], [8.306, 9.213, 8.228], [8.853, 9.955, 1.071], [1.699, 1.76, 6.423], [4.797, 3.778, 7.737], [1.378, 10.464, 2.503], [5.96, 7.478, 0.18], [7.373, 1.89, 2.771], [8.914, 5.281, 1.331], [7.297, 1.635, 6.672]]}}, "structure_relaxed_by_dft": {"cubic_cell_side_angstrom": 10.572, "positions_angstrom": {"Hf": [[4.992, 0.054, 9.092], [7.499, 5.704, 8.476], [3.994, 10.101, 5.678], [7.338, 7.541, 3.272], [5.443, 4.408, 1.731], [9.493, 6.292, 5.997], [10.3, 2.324, 1.025]], "O": [[4.891, 9.426, 7.416], [3.644, 2.394, 6.813], [0.745, 0.454, 0.523], [4.363, 9.499, 3.841], [3.237, 8.014, 5.778], [3.663, 3.361, 1.701], [2.987, 1.063, 4.764], [8.502, 2.327, 8.137], [0.816, 9.933, 4.46], [9.555, 9.242, 9.832], [10.469, 8.986, 1.991], [9.261, 6.707, 2.889], [8.806, 1.261, 0.208], [2.034, 3.557, 4.544], [5.613, 7.242, 4.684], [9.172, 4.88, 7.638], [3.662, 3.741, 9.497], [1.214, 2.908, 10.321], [0.877, 6.722, 6.806], [7.12, 10.543, 9.173], [8.107, 1.721, 4.684], [3.359, 5.643, 7.649], [8.972, 3.318, 2.522], [6.988, 0.256, 1.672], [5.108, 1.501, 0.009], [7.897, 9.389, 3.703], [10.47, 4.809, 5.134], [1.625, 8.288, 9.438], [7.802, 6.102, 5.0], [6.241, 3.367, 6.1], [2.986, 0.498, 9.333], [6.882, 3.165, 1.084], [10.197, 6.647, 0.471], [2.31, 6.05, 1.209], [5.789, 1.789, 8.156], [1.265, 3.693, 7.116], [8.218, 10.343, 6.495], [10.504, 9.304, 7.61], [2.218, 10.278, 6.875], [6.07, 3.576, 3.619], [1.116, 2.263, 2.564], [5.533, 0.833, 5.674], [2.285, 8.509, 2.548], [9.357, 3.824, 10.43], [4.317, 5.46, 3.17], [4.118, 4.548, 5.583], [5.35, 7.978, 2.182], [0.002, 1.649, 5.346], [4.151, 7.344, 9.326], [5.123, 9.382, 0.068], [3.15, 0.468, 1.645], [0.556, 1.464, 8.179], [1.969, 6.282, 4.0], [6.624, 7.743, 8.638], [6.485, 4.035, 8.992], [7.627, 6.046, 10.403], [5.938, 5.747, 7.095], [9.806, 8.195, 5.314], [7.647, 8.235, 1.238], [6.946, 5.697, 2.36], [8.919, 7.251, 7.852], [1.038, 5.374, 9.193], [0.345, 4.771, 2.31], [5.318, 1.369, 3.128], [9.585, 0.726, 2.697], [4.921, 5.72, 0.362]], "Zr": [[0.661, 7.098, 2.208], [1.042, 10.267, 9.157], [2.3, 4.5, 2.687], [5.013, 10.239, 1.997], [1.104, 8.664, 6.086], [3.07, 2.022, 0.183], [9.311, 10.359, 4.673], [7.179, 2.184, 9.808], [10.403, 3.136, 4.03], [10.458, 3.455, 8.633], [5.962, 5.206, 4.886], [4.685, 7.362, 7.456], [2.071, 5.156, 5.958], [2.997, 5.681, 9.843], [4.554, 2.415, 4.794], [3.792, 7.478, 3.586], [0.09, 7.142, 9.126], [8.304, 9.235, 8.202], [8.816, 9.889, 1.142], [1.727, 1.744, 6.435], [4.804, 3.825, 7.713], [1.367, 10.418, 2.497], [5.952, 7.482, 0.189], [7.303, 1.916, 2.788], [8.825, 5.276, 1.386], [7.283, 1.657, 6.632]]}}, "run_times": ["melt and quench on the learned potential PET-MAD-S 1.6 (with VASP's single points, to correct its pressure), 5 runs (99 atoms): 4,862 to 7,885 s each on 4 vCPUs (AMD EPYC).", "r²SCAN+rVV10 relaxation in VASP, 6 runs (99 to 102 atoms): 267 to 572 s each on 16 vCPUs (AMD EPYC, Intel Xeon).", "r²SCAN response to a field in VASP, 4 runs (99 to 102 atoms): 947 to 2,253 s each on 16 vCPUs (AMD EPYC, Intel Xeon).", "r²SCAN+rVV10 force constants in VASP, 4 runs (99 to 102 atoms): 479 to 822 s each on 16 vCPUs (AMD EPYC, Intel Xeon).", "r²SCAN+rVV10 elastic constants in VASP, 6 runs (99 to 102 atoms): 715 to 1,110 s each on 16 vCPUs (AMD EPYC, Intel Xeon).", "HSE06 levels in VASP, 4 runs (99 to 102 atoms): 163 to 343 s each on 16 vCPUs (AMD EPYC, Intel Xeon).", "r²SCAN optical spectrum in VASP, 4 runs (99 to 102 atoms): 631 to 889 s each on 16 vCPUs (AMD EPYC, Intel Xeon).", "melt and quench on the learned potential PET-MAD-S 1.6 (102 atoms): 3,839 s on 4 vCPUs (Intel Xeon)."]}